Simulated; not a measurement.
{"property": "adsorption energy beyond DFT", "adsorbate": "AlMe2Cl", "adsorbate_name": "chlorodimethylaluminium", "adsorbate_formula": "C2H6AlCl", "surface": "bare Cu(111)", "series": ["Adsorption of the methylaluminium chlorides on bare Cu(111), changing the number of Cl", "Adsorption of compounds of Al on bare Cu(111), changing the ligands", "Adsorption of the compounds MMe2Cl on bare Cu(111), changing the central atom M", "Adsorption of AlMe2Cl on the close-packed faces of bare metals, changing the metal", "Adsorption of AlMe2Cl on bare Cu, changing the face", "Adsorption of AlMe2Cl on the metals, nitrides and oxides that meet in selective deposition, changing the surface"], "definition": "The energy of the slab with one adsorbate, less those of the relaxed clean slab and the free adsorbate, so that a negative one means binding. It has no zero-point, thermal or spin–orbit term.", "slab": "The slab was cut from the bulk crystal, with 4 atomic layers. The lowest 2 are held at the bulk's places. Its cell has 64 Cu, and one adsorbate on one side, which is 1.14 per nm².", "structures": "A value beyond DFT is from single points on r²SCAN+rVV10's lattice and structures, and not at its own minimum. The structure with the adsorbate is the lowest found in which it stays whole, from poses that learned potentials proposed. Its Cl is bonded to 1 Cu of the surface; its Al is bonded to 3 Cu of the surface.", "methods": {"RPA": "Exact exchange and the RPA's correlation on PBEsol's orbitals, with PAW, cutoffs of 570 eV for the orbitals and 200 eV for the response, and the DFT code's own corrections for that cutoff and for the mesh. It takes the whole slab, without spin, in a cell 24 Å high, with a shifted 2×2 mesh, and the free adsorbate in a box. The slab has Fermi–Dirac smearing of 0.1 eV.", "the functionals": "Plane-wave PAW DFT, with a dipole correction and Gaussian smearing of 0.2 eV, extrapolated to none. r²SCAN+rVV10 relaxed the slabs at a cutoff of 570 eV with a shifted 2×2 mesh, and their energies are single points with a shifted 4×4 mesh. rev-vdW-DF2 and vdW-DF2 each relaxed the lowest structure and its references again, with no search of its own (so a looser form may be lower in it) and with the slab scaled to its own lattice, at 510 eV (570 for vdW-DF2). The free adsorbate is in a box, at Γ with 0.01 eV of smearing, relaxed from a conformer that the learned potential OrbMol chose. The DFT code's cutoffs are the middle of a smooth edge, and its single points have its search for lower electronic states. The slab's runs have no spin."}, "known_errors": {"beyond DFT": "This sort of face and adsorbate is unchecked against measurements. Against 16 measured energies of NH₃ and small organic molecules on Cu, Ag, Au and Pt, RPA erred by 0.12 eV (18%) on average, and missed our marks for changes between like cases; r²SCAN+rVV10 erred by 0.22 eV (31%) in the same cases. In tests of convergence alone, a finer mesh or a higher response cutoff moved the RPA by 0.01 eV (1%) on average.", "the functionals": "Against 16 measured energies of NH₃ and small organic molecules on Cu, Ag, Au and Pt, r²SCAN+rVV10 failed our check. It missed them by 0.22 eV on average (31% of their mean), always binding too strongly, and changes between like cases by 0.22 eV (42%). The other methods' errors in the energies were 11% in rev-vdW-DF2, 34% in vdW-DF2 and 55% in RPBE (4 cases). None of those adsorbates had Al or Cl. Against the RPA on its own structures, on Cu, Ru, Mo and TiN, r²SCAN+rVV10 bound molecules more strongly by 0.42 eV on average (44%, in 38 cases), and atoms and radicals by 0.45 eV (12%, in 17). rev-vdW-DF2 did so by 21% and 13%. In 70 random cases, two searches that were at least as thorough as this one differed by over 0.05 eV in five (by up to 1.2 eV, or about 50%), and in a sixth only one of them found a minimum with the molecule whole. So a lower structure is missed in a few per cent or more. In 25 cases, 1.3 to 2 times the area moved the energy by 0.02 eV on average (1%), and 0.19 at most. On ten metallic faces two more held layers moved CO's and O's energies by 0.06 eV on average (2%), and by 0.13 at most."}, "notes": ["The energies count from a single molecule, but its vapour can be largely dimers or larger clusters, from which it would bind less strongly."], "adsorption_energy_eV": {"RPA": -0.76, "r²SCAN+rVV10": -1.32, "rev-vdW-DF2": -1.02, "vdW-DF2": -0.51}, "agreement": "All the methods agree on the sign.", "structure": {"about": "In Å, from the slab's nearest atom, with z along the outward normal.", "cell_ang": [[10.07, 0.0, 0.0], [-5.035, 8.721, 0.0], [0.0, 0.0, 27.0]], "adsorbate": ["Al 1.52 0.86 2.18", "C 1.24 2.66 2.95", "H 1.10 2.49 4.03", "H 0.36 3.18 2.58", "H 2.10 3.31 2.82", "C 2.90 -0.32 2.95", "H 3.91 0.08 2.83", "H 2.89 -1.35 2.58", "H 2.69 -0.36 4.03", "Cl -0.46 -0.25 2.33"], "nearest_atoms_of_the_slab": ["Cu 0.00 0.00 0.00", "Cu 2.53 0.01 -0.09", "Cu 1.27 2.18 -0.09", "Cu 3.78 -2.18 -0.11", "Cu 0.00 4.37 -0.11", "Cu 2.52 4.36 -0.11", "Cu 5.04 0.00 -0.11", "Cu -2.54 0.00 -0.11", "Cu -1.27 -2.20 -0.11", "Cu 1.27 -2.20 -0.12", "Cu -1.27 2.20 -0.12", "Cu 3.78 2.18 -0.10"]}, "run_times": ["the RPA on PBEsol's orbitals, in the DFT code (74 atoms): 142 s on one H200.", "the RPA on PBEsol's orbitals, in the DFT code (64 atoms): 138 s on one H100.", "the RPA on PBEsol's orbitals, for the free adsorbate, in the DFT code (10 atoms): 28 s on one H100."]}